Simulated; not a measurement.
{"formula": "Y5Mg4Al4", "space_group": "I4/m", "property": "Bader charges", "method": {"name": "r²SCAN, with Bader's analysis of the density", "program": "our DFT code", "known_error": "In our tests on over 100 crystals, our DFT code's and VASP's mean charges of an element differed by 0.01 e in the median, and by about 0.3 e at most, in perchlorates, where our DFT code's match a calculation with all the electrons."}, "notes": ["Sites are numbered by element in the order of the structure's list, and are given only where an element's atoms differ by 0.05 e or more.", "A Bader charge is not an oxidation state: in a salt it's usually smaller, and in an alloy it also counts how the atoms share the space.", "Our own script averages the atoms' charges, and gives any maximum of the density on a bond between two like atoms of a non-metal or metalloid to those atoms.", "Electrons between the atoms, as in an electride, count as an atom's unless the density has a maximum there."], "structure": {"cell": {"a": 12.022, "c": 4.483}, "sites": [["Y", "2a", 0, 0, 0], ["Y", "8h", 0.3016, 0.3737, 0], ["Mg", "8h", 0.1071, 0.5838, 0], ["Al", "8h", 0.0639, 0.2498, 0]], "relaxed_in": "r²SCAN", "starting_structure": "a calculated one from the Alexandria database"}, "values": {"mean_charges_e": {"Y": 1.32, "Mg": 1.22, "Al": -2.87}, "charges_of_unlike_sites_e": {"Y1": 0.94, "Y2": 1.42}, "mean_basin_volumes_Å3": {"Y": 20.6, "Mg": 10.0, "Al": 45.2}}, "ground_state": {"method": "r²SCAN", "program": "our DFT code", "energy_above_hull_meV_per_atom": 62, "magnetic_order": "none"}, "run_times": {"this_property": ["Our DFT code, r²SCAN single point with Bader charges (13 atoms, 324 k-points): 10 s on 16 vCPUs (AMD EPYC)."]}}